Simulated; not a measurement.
{"formula": "AsSe2", "space_group": "C2", "property": "lattice thermal conductivity", "of": {"temperature_K": 300}, "method": {"name": "the phonons' Boltzmann equation with three-phonon, four-phonon and isotope scattering, and wave-like tunnelling between branches, on forces from r²SCAN+rVV10", "program": "The DFT code, phono3py 4.13 and FourPhonon 1.3, with our own scripts for the force constants", "known_error": "In our test of r²SCAN+rVV10 near 300 K on 14 crystals of layers or chains, and none of molecules, it was typically a factor of 1.4 from the measured value, and mostly too high."}, "notes": ["The conductivity is a mean over directions, for the perfect lattice as it is at 0 K, whether or not that survives to this temperature.", "The force constants were fitted to the forces in 142 randomly displaced supercells, with Born charges found by perturbation theory with r²SCAN.", "Across weak bonds the value is the least sure: in three layered crystals, other random supercells moved it by 11 to 24%, and the ratio of the best direction to the worst by up to 37%.", "The strongest bonds set the cubic forces' share, which says little of a loosely held atom.", "The carriers' medians are weighted by the heat that each mode carries, and that of the free path needn't be the product of the other two. These medians follow whichever modes still carry the heat, so more scattering can raise them.", "The carriers' speed along a direction is only its part that way, and the figures that name no direction are of the mean.", "Branches are counted from the lowest at each wavevector.", "The phonons' mesh has 750 wavevectors, and a listed mode's share of the heat is that of all its equivalent wavevectors together. The modes nearest Γ also stand for the longer waves that the mesh misses, so their shares, and those of the lowest frequencies, depend on the mesh. The four-phonon rates are sampled at random, so the lifetime and share of a mode that is scattered mostly that way can be far off.", "Tunnelling between branches is in the conductivity, and is left out of the shares of the heat and of the medians.", "The grains' walls are taken to scatter every phonon. The values by axis within one grain have the bulk crystal's tunnelling.", "An element's sites are numbered in the order in which the structure lists them.", "Wavevectors q are in the reciprocal axes of the conventional cell.", "The remaining notes are on the crystal's structure and ground state.", "The gap in r²SCAN+rVV10 is typically 20 to 30% too narrow, by our tests."], "values": {"conductivity_W_per_m_K": 1.0, "conductivity_by_axis_W_per_m_K": {"a": 1.5, "b": 1.3, "c": 0.67}, "principal_conductivities_W_per_m_K": [0.28, 1.3, 1.5], "isotopically_pure_conductivity_W_per_m_K": 1.0, "conductivity_in_100_nm_grains_W_per_m_K": 0.84, "conductivity_by_axis_within_one_100_nm_grain_W_per_m_K": {"a": 1.2, "b": 1.1, "c": 0.54}, "frequency_below_which_heat_is_carried_in_100_nm_grains_cm-1": {"50%": 37, "90%": 105}, "percent_of_heat_by_the_lowest_three_branches_in_100_nm_grains": 47, "lattice_thermal_diffusivity_mm2_per_s": 0.68, "isochoric_heat_capacity_MJ_per_m3_K": 1.49, "heat_carriers": {"median_free_path_nm": 10, "median_speed_km_per_s": 1.4, "median_lifetime_ps": 6.8, "percent_of_heat_capacity_that_carries_half_the_heat": 1.7}, "heat_carriers_along_the_best_direction": {"median_speed_km_per_s": 1.3, "median_lifetime_ps": 8.9, "percent_of_heat_capacity_that_carries_half_the_heat": 0.55}, "heat_carriers_along_the_worst_direction": {"median_speed_km_per_s": 0.78, "median_lifetime_ps": 11, "percent_of_heat_capacity_that_carries_half_the_heat": 0.29}, "frequency_below_which_heat_is_carried_cm-1": {"50%": 32, "90%": 97}, "percent_of_heat_by_frequency_cm-1": {"0 to 20": 30, "20 to 40": 33, "40 to 60": 15, "60 to 80": 7, "80 to 100": 6, "100 to 120": 3, "120 to 140": 2, "over 140": 5}, "percent_of_heat_by_branch": {"1": 16, "2": 15, "3": 23, "4": 8, "5": 10, "6": 4, "7 to 36": 24}, "modes_that_carry_the_most_heat": [{"branch": 3, "at": "q = (1/5, 0, 0)", "equivalent_wavevectors": 2, "frequency_cm-1": 19, "speed_km_per_s": 4.0, "lifetime_ps": 45, "percent_of_heat": 4.8}, {"branch": 3, "at": "q = (1/5, 0, −1/5)", "equivalent_wavevectors": 2, "frequency_cm-1": 18, "speed_km_per_s": 3.6, "lifetime_ps": 35, "percent_of_heat": 3.5}, {"branch": 3, "at": "q = (1/5, 1/15, 0)", "equivalent_wavevectors": 4, "frequency_cm-1": 23, "speed_km_per_s": 3.5, "lifetime_ps": 22, "percent_of_heat": 3.3}, {"branch": 1, "at": "q = (0, 1/15, 1/5)", "equivalent_wavevectors": 4, "frequency_cm-1": 10, "speed_km_per_s": 2.3, "lifetime_ps": 29, "percent_of_heat": 1.9}, {"branch": 3, "at": "q = (0, 1/15, 0)", "equivalent_wavevectors": 2, "frequency_cm-1": 15, "speed_km_per_s": 2.8, "lifetime_ps": 28, "percent_of_heat": 1.7}, {"branch": 3, "at": "q = (1/5, 1/15, −1/5)", "equivalent_wavevectors": 4, "frequency_cm-1": 25, "speed_km_per_s": 3.0, "lifetime_ps": 14, "percent_of_heat": 1.6}, {"branch": 2, "at": "q = (0, 1/15, 0)", "equivalent_wavevectors": 2, "frequency_cm-1": 10, "speed_km_per_s": 1.9, "lifetime_ps": 45, "percent_of_heat": 1.2}, {"branch": 1, "at": "q = (1/5, 1/15, 0)", "equivalent_wavevectors": 4, "frequency_cm-1": 10, "speed_km_per_s": 1.5, "lifetime_ps": 30, "percent_of_heat": 0.9}], "heat_capacity_weighted_anharmonic_linewidth_percent_of_frequency": 2.3, "cubic_forces_at_classical_thermal_displacements_percent_of_harmonic": 17, "four_phonon_percent_of_heat_carrying_phonons_scattering": 16, "tunnelling_percent_of_conductivity": 11}, "structure": {"cell": {"a": 15.449, "b": 4.167, "c": 11.925, "beta": 124.1}, "sites": [["As", "4c", 0.1322, 0, 0.4403], ["As", "4c", 0.1841, 0.9133, 0.059], ["Se", "4c", 0.0333, 0.2789, 0.932], ["Se", "4c", 0.0916, 0.3678, 0.5662], ["Se", "4c", 0.168, 0.7924, 0.8515], ["Se", "4c", 0.2039, 0.3793, 0.3512]], "relaxed_in": "r²SCAN+rVV10", "starting_structure": "a calculated one from the Alexandria database"}, "ground_state": {"method": "r²SCAN+rVV10", "program": "dft", "energy_above_hull_meV_per_atom": 15, "magnetic_order": "none"}, "notes_on_the_results": {"notes": ["The direction of the lowest principal value lies 1° from the normal to a and b.", "The conductivity would be 20% higher without four-phonon scattering, and 4% lower in the relaxation-time approximation.", "Our own correction for the longest sound waves, which phono3py's mesh samples poorly, gives 10% of the conductivity.", "Tunnelling isn't calculated again for the mean values without four-phonon scattering, with one isotope of each element and in grains, but is held at 0.11 W/(m K).", "By the fitted force constants, the lowest optical mode at Γ is 26 cm⁻¹, moving the atoms mostly along a, with 71% of its kinetic energy on Se (20% on Se2 and 19% on Se1) and 29% on As (15% on As1 and 14% on As2); and the lowest mode of the waves that double the cell, at q = (0, 0, 1/2), is 10 cm⁻¹, with 67% of its kinetic energy on Se (19% on Se3 and 18% on Se1) and 33% on As (19% on As2 and 15% on As1). Under 40 cm⁻¹ the fit can be off by tens of cm⁻¹, and can hide a weak instability.", "A separate calculation of its harmonic spectrum, by frozen waves, found no imaginary mode at its own wavevectors."]}, "run_times": {"this_property": ["Drawing of randomly displaced supercells: 2 s on 4 vCPUs (AMD EPYC).", "r²SCAN+rVV10 single point, 94 runs: from 17 s (36 atoms, 2×2×2 k-mesh) to 4.2 min (48 atoms, 2×2×2 k-mesh) on 4 vCPUs, summing to 90 min.", "r²SCAN+rVV10 single point, 41 runs: from 7 s (48 atoms, 4 k-points) to 1.9 min (60 atoms, 18 k-points) on 16 vCPUs, summing to 16 min.", "r²SCAN+rVV10 single point, 11 runs (60 atoms): from 3 s (4 k-points) to 4 s (8 k-points) on one H100 GPU, summing to 35 s.", "r²SCAN DFPT permittivity and Born charges with their ground state (12 atoms, 80 k-points, further k-points of its own for the field's response): 67 s on 16 vCPUs (AMD EPYC).", "phono3py and FourPhonon, phonon Boltzmann transport with three-phonon scattering and randomly sampled four-phonon processes, after a fit of force constants to given forces (12 atoms, 750 three-phonon q-points): 7.2 min on 16 vCPUs (Intel Xeon).", "Together these used 12 vCPU-hours and 35 s of an H100."]}}